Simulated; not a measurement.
{"formula": "Y2MgHfN", "space_group": "P4/mmm", "property": "optical response and colour of a metal", "method": {"name": "r²SCAN", "program": "dft", "known_error": "In our tests on 21 metals, its reflectance near 633 nm missed the measured one by 4 percentage points in the median, but by 19 to 28 in copper, TiN and AuAl₂, and in an earlier test by 38 in VN."}, "notes": ["The spectrum is that of independent particles, without local fields or spin–orbit coupling. The free electrons' damping isn't calculated, but taken as 0.1 eV. The transitions between bands are smeared by 0.1 eV, and their lifetimes, which would smooth peaks and dips, are left out.", "A reflectance is a flat surface's at normal incidence, and the colour is that of its mirror reflection in daylight. They and ε are means over polarisations. The film is free-standing and has that mean ε, and the sunlight is AM1.5G. The sphere is far smaller than the wavelength, and a value for a range is a mean over photon energy. The dip is the lowest clear local minimum from 390 to 750 nm, and its place is only rough.", "The lowest plasmon is taken as the first energy at which ε₁ rises through zero with an ε₂ under 2, or under 5 if that zero is sharp. The strongest peak of energy loss can lie far higher. Over 8 eV ε₁ often grazes zero, so the plasmon can be many eV wide, and another zero could have counted. Its energy hasn't been tested against measurement."], "values": {"unscreened_plasma_energy_of_free_electrons_eV": 3.43, "least_unscreened_plasma_energy_over_polarisations_eV": 3.36, "polarisation_of_plasmon_and_onset": "none, as they are those of the mean ε", "lowest_plasmon_eV": 12.08, "interband_onset_eV": null, "reflectance_percent": {"450 nm": 46, "550 nm": 45, "633 nm": 47, "650 nm": 48}, "permittivity_at_633_nm": {"ε1": 3.4, "ε2": 15}, "dip_in_reflectance": {"wavelength_nm": 520, "reflectance_percent": 44}, "interband_ε2": {"0.5 eV": 16, "0.75 eV": 10, "1 eV": 16, "1.25 eV": 14, "1.5 eV": 15, "2 eV": 14, "3 eV": 13, "5 eV": 4.3}, "colour_CIELAB": {"L*": 73, "a*": 2, "b*": -2, "C*": 3}, "sunlight_absorbed_by_an_opaque_piece_percent": 52, "daylight_through_a_10_nm_film_percent": 30, "width_of_hyperbolic_range_eV": 0.0, "absorption_of_a_small_sphere_in_water_um2_per_um3": {"400 to 700 nm": 17, "700 to 1350 nm": 6.4}, "mean_interband_ε2_from_800_to_2500_nm": 14}, "structure": {"cell": {"a": 4.922, "c": 4.39}, "sites": [["Y", "2e", 0, 0.5, 0.5], ["Mg", "1a", 0, 0, 0], ["Hf", "1c", 0.5, 0.5, 0], ["N", "1d", 0.5, 0.5, 0.5]], "relaxed_in": "r²SCAN", "starting_structure": "a calculated one from the Alexandria database"}, "ground_state": {"method": "r²SCAN", "program": "dft", "energy_above_hull_meV_per_atom": 105, "magnetic_order": "none"}, "notes_on_the_results": {"notes": ["The free electrons' plasma energy is 3.43 eV (3.5 across c and 3.4 along c). The mean ε₁ first rises through zero at 0.82 eV, but with an ε₂ of 14 that is too damped to count as a plasmon. The lowest zero that is sharp, or has little loss, is the plasmon at 12.08 eV.", "Up to 8 eV, the mean ε₂ of the transitions between bands has local peaks of 17 at 1.7 eV and 6.2 at 6.7 eV. It is already over 1 at 0.3 eV, the lowest energy that is looked at, so no onset is given. A clear window, in which it stays under 1 just above the plasmon, is looked for only where the plasmon lies under 5 eV.", "At 633 nm, by axis, ε is −0.16 + 13i across c and 10 + 18i along c.", "Between 0.5 and 5 eV, a small sphere of it in water absorbs with its most prominent peak at 4.56 eV, where its cross-section for each volume is 102 μm² per μm³ and ε is −2.3 + 3.9i for the polarisation that absorbs most. The sphere's plasmon needs ε₁ near −3.5 and a small ε₂.", "From 5.17 eV to 6.03 eV, ε₁ is negative for one polarisation and positive for another, and that is the widest of several such stretches. But to count as hyperbolic it has to be larger in size than ε₂ in both, and no such range is 0.05 eV wide. Within that stretch it comes nearest at 5.52 eV, where ε is −0.75 + 4.2i across c and 2.0 + 4.8i along c."]}, "run_times": {"this_property": ["r²SCAN single point with independent-particle optics (5 atoms, 588 k-points, 294-point k-mesh for the optics, 79 bands, k·p interpolation between the k-points): 49 s on 4 vCPUs (Intel Xeon)."]}}